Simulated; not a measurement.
{"film": "amorphous In–Ga oxide (In:Ga = 2:1)", "defect": "one H in an oxygen vacancy", "series": "Single H atoms in oxygen vacancies in amorphous In–Ga oxide (In:Ga = 2:1), from site to site", "method": "Plane-wave PAW DFT in our DFT code, at the one k-point (¼, ¼, ¼) and at the film's own fixed lattice. r²SCAN found the structures, with the middle of a smooth cutoff at 330 eV in the searches and then at 540 eV. HSE06, DD-PBE0 and HISS are single points at those structures, at 510 eV. DD-PBE0 has 1/ε∞ = 0.259 of exact exchange, by the film's calculated ε∞, and HISS is a double range-separated hybrid. An even number of electrons was relaxed without spin, and then tested for a lower magnetic state in r²SCAN, but in the hybrids only at saddles with a narrow gap. \"HSE06, relaxed\" is no single point, but has each structure converged again in HSE06. At each charge DFT relaxed starting structures about the site, and for a full shell that stayed there a learned potential proposed more. The lowest form at the site was taken, which needn't be the lowest in the cell. Where hops were searched, it then settled, step by step, into any lower minimum that it reaches with its electrons kept, either over less than 0.2 eV or, if that minimum is no hop away, by a way no higher than its lowest hop. Values are for the settled form unless they say otherwise. Only forms with the H on metal were searched, and a hydroxyl beside trapped electrons may lie lower. Further electrons count as the defect's if a metal within 4.2 Å of the H has a good share of them, so their trap may be a new bond beside it. Some starts at −1 moved metals or an O by 1 to 3 Å to make room for one, and how fast such a form arises is unknown. The learned potential followed up only the first round of those starts, and only where that gave a new or lower form. A formation energy has the Fermi level at the conduction edge, counts O from ½O₂ and H from ½H₂ at rest, and has Kumagai and Oba's correction for a charge's images. A level (q/q′) is the Fermi level at which those charges tie. Levels are counted from the same method's conduction edge in the perfect cell, with its atoms at rest, so a negative one is in the gap and a positive one in the band. That edge is at Γ, from a 2×2×2 mesh. Electrons that spread over more than a quarter of the atoms are the band's, and give no value. Atoms' shares and charges, lengths and harmonic wavenumbers are r²SCAN's. A free energy adds the ideal gas and three modes for each atom that comes or goes, and no other change in the film's vibrations or edges. To see whether the glass itself had relaxed, each full shell's form was undone, with any missing O put back in the best of up to 25 holes. A form one hop away wasn't, and may include such a gain. It's the end of one of the lowest few hops, and others may end lower. In, Ga and Zn count as bonded to O within 2.65, 2.35 and 2.5 Å, and to H within 2.45, 2.2 and 2.25. A bond to O is broken or made if it passes that by 0.15 Å on both sides. Coordinates are in Å from the O, the vacant site, the H or the middle of two H.", "film's_making": "The film is modelled by 8 cubic, periodic and stoichiometric cells of 180 atoms, with no surface and no hydrogen of their own. A learned potential cooled each from a melt, at 10 K/ps from 1,900 to 700 K, at no pressure. r²SCAN relaxed the cells to zero pressure, though a cube keeps a shear stress of about 1 GPa, and aged them: it put a vacancy (neutral, and +2) or a proton at each O, or a hydride beside each metal atom, relaxed, undid that and relaxed again, and kept any form that was over 0.04 eV lower with no O–O or metal–metal bond. A wider search can still find lower ones. A sputtered or ALD film isn't made so, and its structure may differ.", "known_errors": "At 34 sites r²SCAN's search was repeated with twice the effort and another seed. Of their 60 forms, 49 kept their energy within 0.05 eV. Seven came out lower, by up to 0.4 eV (about 30% of r²SCAN's gap), and four higher, by up to 0.75. Forms in five compositions were relaxed again in cells eight times as large, in r²SCAN at the lower cutoff and with no new search. Some bare vacancies then gave their electrons to the band, and fell by 0.4 to 1.5 eV (30% of r²SCAN's gap or more), so the small cell can hold forms that a film wouldn't. They were all three neutral ones whose filled level lay within 0.3 eV of the conduction edge, three of 13 from there to 0.7, and seven of nine at +1 within 0.6, but none of 13 deeper forms. With electrons kept at the defect, 39 levels moved by 0.05 eV (root mean square; 4% of that gap), and 81 formation energies by 0.06, but 20 others, in which more than five atoms move over 0.5 Å, by 0.18 (15%). At the same structures, 16 r²SCAN levels differed in VASP by 0.04 eV, and 40 formation energies by 0.07 (root mean squares; 3 and 5% of the gap). From each method's conduction edge, 29 levels lay on average 0.57 eV higher in r²SCAN than in the RPA with G₀W₀'s edge, and 0.40 higher in HSE06 (19 and 14% of G₀W₀'s gap). DD-PBE0's and HISS's differed from the RPA's by 2 and 5% of it (root mean squares), though their gaps are 17% wider. Those tests were made before starts that rearrange the film were added at −1. With about twice the starts, that form's energy then stayed within 0.05 eV at 11 of 16 sites, fell at two, by up to 0.7 eV (about half of r²SCAN's gap), and rose at three, by up to 0.5. In cells eight times as large, 20 forms with two electrons trapped beside one H were relaxed again too. Five of the nine whose filled level lay over r²SCAN's conduction edge or within 0.3 eV of it gave them to the band, but none of 11 deeper ones. With their electrons kept, their levels moved by 0.05 eV (root mean square; 3% of r²SCAN's gap). ", "lab_check": "We found no measured thermodynamic level or formation energy of this defect in an amorphous film, so those and their trends with composition are unchecked. In crystalline ZnO, r²SCAN makes H on an O site a shallow donor, as is observed. Five of hydrogen's harmonic wavenumbers in crystalline ZnO and In₂O₃ were 5.3% from measured ones in r²SCAN (root mean square, with the stretches' anharmonicity taken out), which just misses our bar of 5%. This defect's two were 8% low and 5% high. HSE06's gap of amorphous InGaZnO₄ is 21% under measured ones, and DD-PBE0's and HISS's are 8 to 9% over.", "cell": {"atoms": "In48 Ga24 O108", "side_Å": 13.28, "film's_density_g/cm³": 6.44}, "site": "cell 6, site 137 (In2Ga), an O that was chosen at random, apart from its cell's others", "that_O_in_the_perfect_film": {"its_metals_(and_how_many_O_each_has)": "Ga at 1.84 Å (4 O), In at 2.11 Å (5 O), In at 2.20 Å (6 O)", "Bader_charge_e": -1.32, "electron's_potential_energy_over_the_mean_at_O_eV": 0.14, "atoms_within_3.5_Å_xyz": "O 0.00 0.00 0.00; Ga 0.53 -1.36 1.12; In -0.08 2.00 0.67; In 1.24 0.56 -1.72; O 2.61 1.18 -0.32; O 0.10 2.55 -1.38; O -0.70 -1.56 2.48; O 0.51 -2.96 0.24; O -0.13 -0.10 -3.04; O 2.27 -1.14 1.74; O 2.33 -1.41 -1.55; O -0.18 1.65 2.71; O -2.15 2.33 0.27; In -1.88 -0.96 -2.50"}, "cell's_gap_eV": {"r²SCAN": 1.55, "HSE06": 2.56, "DD-PBE0": 3.34, "HISS": 3.52, "HSE06, relaxed": 2.62}, "calculated_static_permittivity_in_the_correction": 14.8, "charges": [{"charge": "+1", "starting_structures": "28", "hydrogen_is": "H on metal", "hydrogen": [{"nearest_O_Å": 2.686, "its_metals": "Ga at 1.65 Å (3 O), In at 2.11 Å (5 O)", "Bader_charge_e": -0.48}], "from_the_chosen_site_Å": 0.3, "film's_change": {"furthest_move": "In by 0.49 Å", "bonds_made": "2 In–O"}, "atoms_within_3.5_Å_xyz": "H 0.00 0.00 0.00; Ga 0.54 -1.27 0.90; In 0.11 2.08 0.32; O 2.31 1.28 -0.47; O -0.69 -1.47 2.23; O 0.53 -2.81 -0.05; O 2.28 -1.02 1.48; O -0.12 1.71 2.34; In 1.50 0.96 -2.34; O -2.04 2.37 -0.03; O 0.13 2.66 -1.70; O 0.00 -0.07 -3.23; O 2.34 -1.24 -1.85; In -1.77 0.20 2.96", "H's_wavenumbers_cm⁻¹": [1554, 814, 715], "formation_energy_eV": {"r²SCAN": 3.16, "HSE06": 3.22, "DD-PBE0": 3.58, "HISS": 3.91, "HSE06, relaxed": 3.26}, "of_which_the_images'_correction_in_r²SCAN_eV": 0.1, "a_lower_form_one_hop_away": {"hop": "from H on metal to a hydroxyl", "barrier_in_r²SCAN_eV": 1.15, "formation_energy_eV": {"r²SCAN": 3.09, "HSE06": 3.1, "DD-PBE0": 3.47, "HISS": 3.94, "HSE06, relaxed": 3.12}}, "to_add_for_a_free_energy_eV": {"for its O, against 0.2 bar of O₂": {"100 °C": -0.39}, "for its H, against 0.05 bar of H₂": {"100 °C": 0.31}, "note": "Those two gases can't be in equilibrium together. In H₂, water sets a far lower potential for O, which wasn't calculated."}}, {"charge": "0", "starting_structures": "4, of which 4 gave electrons to the conduction band", "no_form": "r²SCAN found none here, and the hybrids weren't tried."}, {"charge": "−1", "starting_structures": "65, of which 40 gave electrons to the conduction band, 1 went to another place or bonding and 7 trapped their charge elsewhere in the film", "hydrogen_is": "H on metal", "hydrogen": [{"nearest_O_Å": 2.344, "its_metals": "Ga at 1.73 Å (4 O), In at 1.82 Å (4 O)", "Bader_charge_e": -0.46}], "trapped_electrons": {"of_the_highest_filled_level": "In with 4 O has 20% (and gains 0.66 e), In with 5 O has 10% (and gains 0.31 e)", "closest_of_those_metals": "In–In at 3.05 Å, against 3.37 in the perfect film"}, "from_the_chosen_site_Å": 1.08, "film's_change": {"furthest_move": "O by 2.56 Å", "move_over_0.5_Å": "2 O", "bonds_broken": "6 In–O", "bonds_made": "3 In–O and 2 Ga–O"}, "atoms_within_3.5_Å_xyz": "H 0.00 0.00 0.00; Ga 0.19 -1.72 -0.01; In -0.38 1.77 -0.10; O -0.33 -1.37 -1.87; O -0.49 1.43 1.98; O 1.97 -1.53 0.67; O -1.03 -1.94 1.38; O 2.31 0.73 -1.36; In 0.92 0.12 -2.75; In -2.03 -0.25 2.21; O -0.17 2.06 -2.21; O -2.42 1.96 -0.55; O 1.29 2.98 0.43", "H's_wavenumbers_cm⁻¹": [1833, 783, 526], "trapped_electrons'_Kohn–Sham_level_eV": {"r²SCAN": -0.16, "HSE06": -0.62, "DD-PBE0": -1.32, "HISS": -1.04, "HSE06, relaxed": -0.79}, "formation_energy_eV": {"r²SCAN": 5.69, "HSE06": 5.45, "DD-PBE0": 5.16, "HISS": 5.73, "HSE06, relaxed": 5.38}, "of_which_the_images'_correction_in_r²SCAN_eV": 0.08, "to_add_for_a_free_energy_eV": {"for its O, against 0.2 bar of O₂": {"100 °C": -0.39}, "for its H, against 0.05 bar of H₂": {"100 °C": 0.31}, "note": "Those two gases can't be in equilibrium together. In H₂, water sets a far lower potential for O, which wasn't calculated."}}], "level_(+1/−1)_from_the_conduction_edge_eV": {"r²SCAN": 1.27, "HSE06": 1.11, "DD-PBE0": 0.79, "HISS": 0.91, "HSE06, relaxed": 1.06}, "that_level_with_the_lower_forms_one_hop_away_eV": {"r²SCAN": 1.3, "HSE06": 1.17, "DD-PBE0": 0.84, "HISS": 0.89, "HSE06, relaxed": 1.13}, "stable_charge_at_the_conduction_edge,_before_any_hop": {"r²SCAN": "+1", "HSE06": "+1", "DD-PBE0": "+1", "HISS": "+1", "HSE06, relaxed": "+1"}, "those_methods_agree_on_it": true, "formation_energy_of_this_site's_vacancy_with_no_H,_before_any_settling_elsewhere,_by_charge_eV": {"+2": {"r²SCAN": 2.26, "HSE06": 2.4, "DD-PBE0": 3.08, "HISS": 3.36, "HSE06, relaxed": 2.43}, "0": {"r²SCAN": 3.98, "HSE06": 3.84, "DD-PBE0": 3.87, "HISS": 4.34, "HSE06, relaxed": 3.84}}, "energy_of_filling_it_from_H₂,_for_each_H,_with_electrons_at_the_conduction_edge_eV": {"from charge 0 to +1": {"r²SCAN": -0.82, "HSE06": -0.62, "DD-PBE0": -0.3, "HISS": -0.43, "HSE06, relaxed": -0.58}, "from charge +2 to +1": {"r²SCAN": 0.9, "HSE06": 0.83, "DD-PBE0": 0.49, "HISS": 0.54, "HSE06, relaxed": 0.83}}, "notes": ["At charge −1, in r²SCAN, the highest filled level lies over the conduction edge or within 0.3 eV of it, so in a larger cell the band may take its electrons.", "At charge −1, a start whose charge was trapped further off, and so doesn't count as this defect's, lay 0.5 eV lower in the search."], "note_on_the_runs": "A run of rough relaxations has up to four, with the time of all and the steps of the longest.", "run_times": ["rough r²SCAN relaxations of a search, in our DFT code, 13 runs (180 atoms): 60 to 434 s each on 8 vCPUs (AMD EPYC).", "relaxations with a learned potential, and not DFT, 2 runs (180 atoms): 6 to 8 s each on one shared H100.", "rough r²SCAN relaxations of a search, in our DFT code, 20 runs (180 atoms): 162 to 2,114 s each on 4 vCPUs (AMD EPYC, Intel Xeon).", "r²SCAN relaxation and single point, in our DFT code, 3 runs (180 atoms): 166 to 298 s each on 8 vCPUs (AMD EPYC, Intel Xeon).", "single points in HSE06, DD-PBE0, HISS, with the search for lower states, in our DFT code, 2 runs (180 atoms): 38 s each on one H200.", "HSE06 relaxation and single point, in our DFT code, 2 runs (180 atoms): 20 to 21 s each on one H200.", "r²SCAN force constants by finite differences, in our DFT code, 3 runs (180 atoms): 171 to 345 s each on 8 vCPUs (AMD EPYC, Intel Xeon).", "single points in HSE06, DD-PBE0, HISS, with the search for lower states, in our DFT code (180 atoms): 52 s on one H100.", "HSE06 relaxation and single point, in our DFT code (180 atoms): 26 s on one H100.", "the molecule O₂ in each method, in our DFT code (2 atoms): 82 s on one H200.", "the molecule H₂ in each method, in our DFT code (2 atoms): 61 s on one H200.", "single points in r²SCAN, HSE06, DD-PBE0, HISS, with the search for lower states, in our DFT code (180 atoms): 132 s on one H200.", "single points in HSE06, with the search for lower states, in our DFT code (180 atoms): 38 s on one H200."]}